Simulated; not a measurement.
{"series": "Knocking Sn, kicked with any ligands of its own, off rutile SnO₂, along the normal", "what_changes": "the face and its ending, and with them the slab", "about": "These values are gathered from the members' own records, and the series may have further members that aren't given here. A pair of members is compared in the methods that have both. The methods disagree on it if two put it in opposite orders, each by more than any stated margin, and it's otherwise too close to tell if one is within that margin. Signs are counted likewise. A percentage is null where the mean size is within the margin. Agreement between methods doesn't show that they're right.", "quantities": [{"quantity": "the least kick that takes it off, in eV", "methods_and_checks": ["Molecular dynamics in r²SCAN in VASP, on few k-points, with each threshold found to within 3%. Where surfaces are compared, each has one site, chosen for its few bonds to the host, and beside a foreign atom if any is. It needn't be the easiest site. A group's atoms all get the same velocity, and the threshold for a recoil of just one of them could be quite different. A sample was searched again in other functionals. Three thresholds in r²SCAN were checked against electron-beam damage. A threshold's largest part is the energy to free an atom, which was checked by 24 elements' cohesive energies, without zero-point or spin–orbit terms. In r²SCAN those are a mean of 0.36 eV (6%) off, and the differences between elements 0.51 eV (25%), of which 94% have the right sign. The three thresholds meet the marks that were set beforehand, and those differences miss theirs, of 20%. Neither check has a surface of this sort, so it's unchecked."], "members": [{"member": "bare rutile SnO₂(110): Sn from atom 114, with 5 bonds to O", "r²SCAN": 15.4}, {"member": "fluorinated rutile SnO₂(110), with 4.7 terminal F and 4.7 bridging F per nm²: Sn from atom 132, with 6 bonds to F and O", "note": "It probably has to squeeze past another atom.", "r²SCAN": 20.2}]}, {"quantity": "the frozen removal energy, in eV", "methods_and_checks": ["In VASP, on few k-points. The energy to take the kicked atoms far away with every atom frozen, theirs and the slab's, as single points on the r²SCAN structure. The slab and the free atoms are each neutral, and each the lowest that a few starting spins led to. The other methods start from r²SCAN's electronic states, and only rVV10 has long-range dispersion. Nothing relaxes, so it's more than a desorption energy. It can't be measured."], "members": [{"member": "bare rutile SnO₂(110): Sn from atom 114, with 5 bonds to O", "r²SCAN": 14.9, "r²SCAN+rVV10": 15.23, "PBEsol": 14.51, "RPBE": 12.48, "HSE06": 15.48}, {"member": "fluorinated rutile SnO₂(110), with 4.7 terminal F and 4.7 bridging F per nm²: Sn from atom 132, with 6 bonds to F and O", "r²SCAN": 16.45, "r²SCAN+rVV10": 16.81, "PBEsol": 16.46, "RPBE": 14.18, "HSE06": 16.42}], "agreement": {"margin": 0.1, "all methods": {"on_each_member's_sign": {"agree": 2, "disagree": 0}, "on_each_pair's_order": {"agree": 1, "disagree": 0}}, "r²SCAN+rVV10 against r²SCAN": {"on_each_member's_sign": {"agree": 2, "disagree": 0}, "on_each_pair's_order": {"agree": 1, "disagree": 0}, "mean_difference": 0.345, "mean_absolute_difference_as_percent_of_the_mean_size": 2.2, "mean_absolute_difference_in_changes_between_members_as_percent_of_their_mean_size": 1.9}, "PBEsol against r²SCAN": {"on_each_member's_sign": {"agree": 2, "disagree": 0}, "on_each_pair's_order": {"agree": 1, "disagree": 0}, "mean_difference": -0.19, "mean_absolute_difference_as_percent_of_the_mean_size": 1.3, "mean_absolute_difference_in_changes_between_members_as_percent_of_their_mean_size": 25.8}, "RPBE against r²SCAN": {"on_each_member's_sign": {"agree": 2, "disagree": 0}, "on_each_pair's_order": {"agree": 1, "disagree": 0}, "mean_difference": -2.34, "mean_absolute_difference_as_percent_of_the_mean_size": 15.0, "mean_absolute_difference_in_changes_between_members_as_percent_of_their_mean_size": 9.7}, "HSE06 against r²SCAN": {"on_each_member's_sign": {"agree": 2, "disagree": 0}, "on_each_pair's_order": {"agree": 1, "disagree": 0}, "mean_difference": 0.275, "mean_absolute_difference_as_percent_of_the_mean_size": 1.9, "mean_absolute_difference_in_changes_between_members_as_percent_of_their_mean_size": 39.4}}}]}